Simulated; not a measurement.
{"fragment": "Al(N(CH3)2)F2", "formula": "AlC2H6NF2", "face": "NiAl(110)", "about": "Part of a network of reactions for the thermal atomic layer deposition of NiAl on itself. The slab was cut from the crystal at rev-vdW-DF2's lattice (a = 2.881 Å), and is 6.2 Å thick, with its lowest 50% of atoms held and Al and Ni outermost. In rev-vdW-DF2 it had the lowest surface energy of 8 endings of 5 low-index faces that aren't polar, each in its smallest cell, at chemical potentials midway between those of the film's equilibria with its two neighbouring solids. In rev-vdW-DF2's tests of this slab with Cl, CO and an adatom, a finer k-mesh than the energies' moved an energy of adsorption by up to 0.02 eV (1.2%), a wider cell (where the site was the same) by 0.01 eV (1.1%), and more held layers by 0.04 eV (2.9%), where the percentages are of those energies' mean size.", "method": "Plane-wave PAW DFT. rev-vdW-DF2 made the structures and vibrations, from starts that learned potentials proposed, and r²SCAN+rVV10, optB88-vdW and RPBE are single points on those structures. optB88-vdW is close kin to rev-vdW-DF2, so their agreement shows little, and RPBE has no dispersion, so it binds large fragments too weakly. A star marks what is adsorbed. Each fragment is alone in its cell on a clean face, where a film that grows is crowded and rough. Energies are electronic, with no zero-point energy unless they say so. The slab is Al32Ni32, with its lowest 32 atoms held, in a cell of 0.94 nm² by 25 Å, with a dipole correction. Its k-mesh is 2×2 shifted for structures and 3×3 for energies, which are extrapolated from a Gaussian smearing of 0.2 eV. Each energy had a search for lower electronic states. rev-vdW-DF2's also tested for a magnet, and the other methods have spin only where it found one. Free molecules and solids were relaxed in rev-vdW-DF2 too, in cells and meshes of their own, and each method has one cutoff for them and the slab. Atoms count as bonded within 1.22 times the sum of their covalent radii plus 0.1 Å, and hollows of different stacking aren't told apart. Wavenumbers are with the slab held still, so by the reduced mass the stretch of a bond to one of its atoms is too low, by up to about half where that atom is much the lighter.", "search": "The learned potential PET-MAD relaxed 112 starts, which were made by docking it at random sites. It then tried 96 changes to the lowest. Another learned potential relaxed 144 more starts. DFT relaxed 4 of the proposed structures.", "known_errors": ["Against 9 binding energies of H, O and small molecules on Ru, Rh and Ir, derived from measurements, the mean absolute error was 0.33 eV (29% of the mean size) in rev-vdW-DF2, 0.49 (43%) in r²SCAN+rVV10, 0.33 (29%) in optB88-vdW and 0.29 (25%) in RPBE. In rev-vdW-DF2, all of them were too strong. RPBE's error is mostly that of NH₃ and two alkanes, which it binds too weakly or not at all. In rev-vdW-DF2, 7 differences between them of over 0.2 eV (0.61 on average) were 25% off, and 100% had the right sign. So rev-vdW-DF2 missed our pass mark (0.2 eV and 25%, with differences under 50% off and 85% right in sign). Trends between faces are barely tested. No measured case had a halogen, a precursor or a large ligand, or was on Mo or a compound.", "In all 26 whole reactions that were checked against tabulated enthalpies (of metal halides, carbonyls and RuO₄), all four methods put the way from the gaseous precursor to the film too far uphill, by a mean 1.6 to 1.9 eV a molecule (47% to 57% of the mean size). Their spread doesn't show this error, and how it's shared among the steps is unknown.", "A random 75 early fragments were searched again, about three times as hard and from another seed. In rev-vdW-DF2 that found a state over 0.1 eV lower (3% of a mean formation energy) in 6 of them, by at most 0.8 eV. The larger ones among them had had about 50 to 65 starts on PET-MAD, where later ones have 112."], "adsorption_energy_eV": {"reaction": "Al(N(CH3)2)F2(g) → Al(N(CH3)2)F2*", "rev-vdW-DF2": -2.29, "r²SCAN+rVV10": -2.6, "optB88-vdW": -2.37, "RPBE": -1.14, "range": "1.46 eV, 70% of their mean size (0.31 eV without RPBE)", "signs": "agree"}, "formation_energy_eV": {"reaction": "Al(solid) + 2 CH4(g) + NH3(g) + 2 HF(g) → Al(N(CH3)2)F2* + 3.5 H2(g)", "rev-vdW-DF2": -3.28, "r²SCAN+rVV10": -3.39, "optB88-vdW": -3.7, "RPBE": -1.54, "range": "2.16 eV, 73% of their mean size (0.42 eV without RPBE)", "signs": "agree"}, "desorption": {"about": "Whole, by detailed balance with an ideal gas, assuming that every collision sticks with no barrier, on 15 sites a nm². It may react sooner. The adsorbate's atoms vibrate harmonically on a rigid slab, with imaginary modes and those under 50 cm⁻¹ raised to that, which understates the entropy of what is loosely bound.", "°C": [200, 300, 400], "rev-vdW-DF2_zero_point_change_on_adsorbing_eV": 0.03, "free_energy_of_adsorption_at_10_Pa_eV": {"rev-vdW-DF2": [-0.85, -0.56, -0.28], "r²SCAN+rVV10": [-1.16, -0.87, -0.59], "optB88-vdW": [-0.93, -0.64, -0.35], "RPBE": [0.29, 0.58, 0.87]}, "log10_rate_constant_per_s": {"rev-vdW-DF2": [-5.2, -1.1, 1.7], "r²SCAN+rVV10": [-8.5, -3.8, -0.6], "optB88-vdW": [-6.0, -1.8, 1.2], "RPBE": [7.0, 9.0, 10.3], "range": [15.5, 12.8, 10.9], "range_without_RPBE": [3.3, 2.7, 2.3]}}, "in_rev-vdW-DF2": {"bonded": "Al to 2 Al and 1 Ni; N to 1 Al; F to 1 Al", "bonds_to_the_slab_Å": {"Al1–Ni(s)": [2.35], "Al1–Al(s)": [2.85, 2.86], "N6–Al(s)": [2.04], "F11–Al(s)": [1.92]}, "own_bonds_Å": {"Al1–N6": 1.95, "C2–N6": 1.48, "N6–C7": 1.48, "Al1–F11": 1.81, "Al1–F12": 1.67}, "bader_charge_e": -0.34, "bader_charges_e": {"Al1": 2.33, "C2": 0.29, "N6": -1.49, "C7": 0.28, "F11": -0.95, "F12": -0.88}, "work_function_eV": {"clean": 4.89, "with_it": 4.81}, "d_band_centre_of_the_bonded_atoms_when_clean_eV": -1.53, "largest_move_of_a_slab_atom_Å": 0.26, "wavenumbers_cm-1": "70 80 87 125 146 180 192 206 224 254 278 290 322 361 455 494 520 797 882 1017 1077 1090 1137 1206 1384 1411 1412 1434 1437 1452 2886 2906 2950 2967 2970 3007", "poses_and_their_eV_above_it_on_the_structures_mesh": [["Al to 2 Al and 1 Ni; N to 1 Al; F to 1 Al", 0.0], ["Al to 2 Al and 1 Ni; N to 1 Al; F to 1 Al", 0.08], ["Al to 2 Al and 1 Ni; F to 1 Al (×2)", 0.52], ["Al to 2 Al and 2 Ni; N to 1 Ni; F to 1 Al", 0.57]], "structure_Å": "Al1 0.00 0.00 2.08; C2 2.72 -0.51 3.03; H3 2.66 -1.51 2.58; H4 2.39 -0.57 4.08; H5 3.77 -0.18 3.01; N6 1.88 0.46 2.28; C7 2.03 1.79 2.91; H8 1.40 2.54 2.38; H9 1.71 1.75 3.96; H10 3.08 2.14 2.86; F11 0.25 -1.80 2.00; F12 -0.89 0.40 3.43; Al(s) 2.17 0.43 0.26; Al(s) 0.46 -2.01 0.11; Ni(s) -0.40 0.42 -0.20"}, "run_times": ["a search for a fragment's poses with the learned potential PET-MAD (76 atoms): 621 s on 16 vCPUs (AMD EPYC).", "relaxations with a learned potential, and not DFT (76 atoms): 25 s on one shared H100.", "rev-vdW-DF2 relaxation of a slab, 5 runs (64 to 76 atoms): 23 to 139 s each on 16 vCPUs (AMD EPYC).", "rev-vdW-DF2 single point on a slab, with a search for lower electronic states, 3 runs (64 to 76 atoms): 12 to 237 s each on 16 vCPUs (AMD EPYC).", "r²SCAN+rVV10 single point on a slab, with a search for lower electronic states, 2 runs (64 to 76 atoms): 68 to 155 s each on 16 vCPUs (AMD EPYC).", "optB88-vdW single point on a slab, with a search for lower electronic states, 2 runs (64 to 76 atoms): 25 to 62 s each on 16 vCPUs (AMD EPYC).", "RPBE single point on a slab, with a search for lower electronic states, 2 runs (64 to 76 atoms): 17 to 46 s each on 16 vCPUs (AMD EPYC).", "rev-vdW-DF2 force constants of an adsorbate by finite differences in the DFT code, 2 runs (76 atoms): 454 to 543 s each on 16 vCPUs (AMD EPYC)."]}